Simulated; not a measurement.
{"formula": "KInGa2Br8", "space_group": "P-3", "property": "relaxed structure and formation energy", "method": {"name": "r²SCAN+rVV10", "program": "dft"}, "notes": ["A learned potential took the relaxation's first steps, and DFT finished it. No distortion of lower symmetry was looked for, except any that an order of spins or orbitals brings, so the crystal may be unstable against one.", "The hull is built from a list of measured and predicted phases of these elements, in the same method. Most of those were relaxed by a learned potential and then loosely by DFT, which in a few left the potential's cell as it was.", "A label such as Br1 counts that element's sites, in the structure's order.", "The formation energy is relative to bcc K, fcc In, α-Ga and solid Br₂.", "Our list of phases has no other structure of this formula, so none was compared.", "The gap of a halide in r²SCAN+rVV10 is typically 25 to 35% too narrow, by our tests."], "structure": {"cell": {"a": 6.712, "c": 10.797}, "sites": [["K", "1a", 0, 0, 0], ["In", "1b", 0, 0, 0.5], ["Ga", "2d", "1/3", "2/3", 0.217], ["Br", "2d", "1/3", "2/3", 0.0013], ["Br", "6g", -0.0012, 0.3397, 0.2852]], "relaxed_in": "r²SCAN+rVV10", "before_relaxation": {"source": "a calculated one from the Alexandria database", "space_group": "P-3", "cell": {"a": 7.034, "c": 11.06}, "sites": [["K", "1a", 0, 0, 0], ["In", "1b", 0, 0, 0.5], ["Ga", "2d", "1/3", "2/3", 0.2194], ["Br", "2d", "1/3", "2/3", 0.0065], ["Br", "6g", 0.0164, 0.3434, 0.2866]]}}, "values": {"formation_energy_eV_per_atom": -1.087, "energy_above_hull_meV_per_atom": 38, "cohesive_energy_eV_per_atom": 2.88, "band_gap_eV": 3.06, "gap_is_direct": true, "least_direct_gap_eV": 3.06, "density_g_per_cm3": 3.68, "volume_Å3_per_atom": 35.1, "magnetic_order": "none", "dimensions_of_bonding": 3, "is_polar": false, "nearest_neighbours_Å": {"Ga–Br": 2.33, "In–Br": 3.26, "K–Br": 3.83}, "neighbours": {"K": "12 Br (6 at 3.83 and 6 at 3.88 Å) [KBr₁₂ cuboctahedron]", "In": "6 Br at 3.26 Å", "Ga": "4 Br (1 at 2.33 and 3 at 2.34 Å) [GaBr₄ tetrahedron]", "Br1": "1 Ga at 2.33 Å and 3 K at 3.88 Å", "Br2": "1 Ga at 2.34 Å, 1 In at 3.26 Å (Ga–Br–In 123°) and 1 K at 3.83 Å"}, "lowest_mixture_of_other_formulas": [{"formula": "InGaBr4", "space_group": "P2/c", "share_of_atoms": 0.5, "formation_energy_eV_per_atom": -0.9, "structure_is_from": "the Materials Project"}, {"formula": "KGaBr4", "space_group": "R3c", "share_of_atoms": 0.5, "formation_energy_eV_per_atom": -1.351, "structure_is_from": "the Materials Project"}], "energy_above_that_mixture_meV_per_atom": 38}, "notes_on_the_results": {"notes": ["Through its 6 Br, In shares corners with 6 Ga. Through its 4 Br, Ga shares corners with 3 In. That count leaves out K.", "No moments survive from a start with parallel spins.", "The band gap is direct, at A."], "on_the_method": {"known_error": "On compounds with a large volume per atom in our tests, it missed measured formation enthalpies by 0.06 eV per atom and volumes by 1.7% on average. Its competing phases and elements may have used any of our builds. Put on one zero, their energies agreed within 0.13 meV per atom in nine of ten, but about one magnetic run in fifty ended in another state."}}, "run_times": {"relaxation_and_ground_state": ["The learned potential PET-MAD, first guess at the structure, which DFT may not use (12 atoms): 10 s on 4 vCPUs (AMD EPYC).", "r²SCAN+rVV10 single point (12 atoms, 24 k-points, spin-polarised): 14 s on 4 vCPUs (Intel Xeon).", "r²SCAN+rVV10 relaxation, 2 runs (12 atoms): 12 s (24 k-points, 6 steps) and 13 s (150 k-points, 2 steps) on 16 vCPUs (Intel Xeon).", "r²SCAN+rVV10 single point with band energies (12 atoms, 24 k-points, bands at 30 k-points): 10 s on 16 vCPUs (Intel Xeon).", "r²SCAN+rVV10 single point with band energies (12 atoms, 24 k-points, bands at 5 k-points): 12 s on 4 vCPUs (Intel Xeon).", "Together these used 12 vCPU-minutes."]}}